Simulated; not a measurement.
{"formula": "BaMgF6", "space_group": "C2/m", "property": "effective masses", "method": {"name": "r²SCAN without spin–orbit coupling or phonons, as the bare bands' conductivity masses, averaged over each edge's carriers at 300 K", "program": "The DFT code and BoltzTraP2 26.3.1"}, "notes": ["A carrier's mass is the harmonic mean over directions.", "The distance to the next band is the least at one k-point, among the states within 0.1 eV of the edge.", "A density-of-states mass is that of one band with both spins which would hold as many carriers.", "The moments are held in their order, which a real crystal may have lost at 300 K. Another order, even of nearly the same energy, can halve or double a heavy mass.", "Coordinates of k are in the reciprocal axes of the conventional cell.", "The remaining notes are on the crystal's structure and ground state.", "Where the moments lie on non-metals, the gap in r²SCAN can be far narrower than a hybrid functional's.", "r²SCAN can choose the wrong magnetic order, or give one to a crystal that really has none."], "caution": "Some of these results are doubtful; see the notes after them.", "structure": {"cell": {"a": 6.707, "b": 8.022, "c": 4.368, "beta": 96.75}, "sites": [["Ba", "2a", 0, 0, 0], ["Mg", "2d", 0, 0.5, 0.5], ["F", "4i", 0.2215, 0, 0.5463], ["F", "8j", 0.0841, 0.3276, 0.8299]], "relaxed_in": "r²SCAN", "starting_structure": "a calculated one from the Alexandria database"}, "values": {"electron_mass_mₑ": 6.1, "electron_masses_by_direction_mₑ": {"at 21° from c": 3.3, "along b": 6.3, "at 8° from [101]": 28}, "electron_density_of_states_mass_mₑ": 6.3, "effective_density_of_conduction_states_at_300_K_per_cm3": 4e+20, "conduction_bottom_at": "near k = (0.25, 0, −0.43)", "distance_to_the_next_conduction_band_of_its_spin_eV": 0.05, "distance_to_the_conduction_bottom_of_the_other_spin_eV": "over 5", "hole_mass_mₑ": 4.2, "hole_masses_by_direction_mₑ": {"at 20° from c": 1.7, "at 8° from [101]": 10, "along b": 36}, "hole_density_of_states_mass_mₑ": 7.5, "effective_density_of_valence_states_at_300_K_per_cm3": 5.1e+20, "valence_top_at": "zone-boundary point k = (0.5, 0.5, 0)", "distance_to_the_next_valence_band_of_its_spin_eV": 0.02, "distance_to_the_valence_top_of_the_other_spin_eV": 0.03}, "ground_state": {"method": "r²SCAN", "program": "dft", "energy_above_hull_meV_per_atom": 87, "magnetic_order": "ferromagnetic", "kind_of_order_is_decided_in_this_method": false}, "notes_on_the_results": {"notes": ["Electrons, whose edge lies at a point near k = (0.25, 0, −0.43): 3.33 mₑ at 21° from c, 6.33 along b and 28.2 at 8° from [101], with a harmonic mean of 6.07. Their density-of-states mass, that of one band with both spins which would hold as many carriers as all their valleys do, is 6.30 mₑ. At the edge's own wavevector, the next band of its spin lies 0.12 eV higher. Among the states within 0.1 eV of the edge, that vertical distance falls to about 0.05 eV. The other spin's edge lies about 7.05 eV higher.", "The gap of these bands, 1.57 eV, is well under HSE06's, 3.09, so their edges may be other states than the real ones, or have other shapes.", "The remaining notes are on the crystal's structure and ground state.", "The magnetic order is undecided, since the lowest states are too close to rank with confidence.", "The gap depends on the order: in r²SCAN and on the same k-points, another state, with opposed spins and no net moment, has a gap that is 0.15 eV wider."], "on_the_method": {"known_error": "We have no test on magnets or on bands as narrow as its electrons' and holes', whose masses depend strongly on the functional, and whose real carriers often hop as small polarons."}}, "run_times": {"this_property": ["r²SCAN single point with band energies, 6 runs (8 atoms, 336 k-points, spin-polarised): from 8 s (bands at 1 k-point) to 25 s (bands at 320 k-points) on 16 vCPUs (AMD EPYC), summing to 91 s.", "BoltzTraP2, band interpolation and Boltzmann transport (8 atoms, 10 bands, 671 irreducible k-points): 20 s on 4 vCPUs (AMD EPYC).", "Together these used 26 vCPU-minutes."]}}